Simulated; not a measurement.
{"formula": "CuSn2", "space_group": "Pnma", "property": "Mössbauer parameters", "of": {"nucleus": "119Sn"}, "method": {"name": "r²SCAN", "program": "dft", "known_error": "In our tests its isomer shifts missed 27 measured ones by 0.12 mm/s on average, and its splittings were typically a quarter off, and too large for tin(II)."}, "notes": ["The parameters are for atoms at rest. Velocities are for the γ ray of 23.87 keV. The splitting has the sign of eQVzz, for the excited level's tabulated quadrupole moment Q of −132 mb (Stone, IAEA, INDC(NDS)-0833, 2021). A site's number counts its element's sites in the structure's order.", "The isomer shift is against CaSnO₃ or SnO₂, from the density at the nucleus by a straight line that is fitted to the measured shifts of 27 sites. How well it ranks similar crystals hasn't been tested.", "Spin–orbit coupling is left out, which can move the gradients at and beside Sn. In our tests it moved some heavy elements' by next to nothing, and Bi's in Bi₂Se₃ by over half.", "Where the asymmetry is near 1, the signs and Vzz's axis say little.", "The remaining notes are on the crystal's structure and ground state.", "r²SCAN puts grey tin, the reference for Sn, about 0.1 eV per atom too far below white tin, the metal (against the real difference in Mehl et al., arXiv:2010.07168). So a metal's formation energy can be about 0.1 eV too high for each Sn atom, as our fit to measured intermetallics also finds, with a wide scatter. That changes its energy above the hull only where elemental Sn is a competing phase."], "caution": "The crystal's structure or ground state is in some doubt; see the notes after the results.", "values": {"sites": {"Sn1": {"isomer_shift_mm_per_s": 2.6, "quadrupole_splitting_mm_per_s": 0.5, "Vzz_1e21_V_per_m2": -5.57, "asymmetry": 0.72, "Vzz_axis": "along a"}, "Sn2": {"isomer_shift_mm_per_s": 2.5, "quadrupole_splitting_mm_per_s": -0.55, "Vzz_1e21_V_per_m2": 5.9, "asymmetry": 0.89, "Vzz_axis": "at 78° to its shortest bond (to Cu)"}}, "mean_isomer_shift_mm_per_s": 2.55}, "structure": {"cell": {"a": 5.364, "b": 4.116, "c": 11.614}, "sites": [["Cu", "4c", 0.1285, 0.25, 0.0293], ["Sn", "4c", 0.1223, 0.25, 0.4084], ["Sn", "4c", 0.3913, 0.25, 0.6855]], "relaxed_in": "r²SCAN", "starting_structure": "a calculated one from the Open Quantum Materials Database"}, "ground_state": {"method": "r²SCAN", "program": "dft", "energy_above_hull_meV_per_atom": 118, "magnetic_order": "none"}, "notes_on_the_results": {"notes": ["At Sn1, a coarser mesh of k-points changes the quadrupole splitting by 0.03 mm/s.", "By Löwdin's projections, Sn1's valence shell holds 1.67 s and 2.54 p electrons, of which the p orbital along the axis of Vzz holds 0.92 electrons, and the two across it 0.81 each on average; Sn2's valence shell holds 1.62 s and 2.58 p electrons, of which the p orbital along the axis of Vzz holds 0.77 electrons, and the two across it 0.91 each on average. These counts move charge from anions to cations, so they compare only between sites with like neighbours, and to about 0.03 electron. In our tests an imbalance of under 0.2 electron followed the gradient poorly. In a few test crystals an s electron was worth about +3.6 mm/s of shift, and a p electron −0.4.", "The remaining notes are on the crystal's structure and ground state.", "Another structure of this formula, one from Alexandria in space group R-3m, lies 25 meV per atom below the crystal."]}, "run_times": {"this_property": ["r²SCAN single point with electric field gradients, 2 runs (12 atoms): 15 s (378 k-points) and 25 s (704 k-points) on 16 vCPUs (Intel Xeon).", "r²SCAN single point (12 atoms, 378 k-points): 26 s on 16 vCPUs (Intel Xeon).", "Together these used 18 vCPU-minutes."]}}